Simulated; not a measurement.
{"material": "amorphous Si₅₇Al₂₇Mg₁₆ oxide", "family": "silicate glasses and oxynitrides", "design": {"base": "Si", "second": "Mg", "second_percent": 16, "third": "Al", "third_percent": 27, "fourth": null, "fourth_percent": 0, "nitrogen": 0}, "nominal_atomic_percent": {"Al": 9.98, "Mg": 5.91, "O": 63.03, "Si": 21.07}, "method": "One cell of this glass, which learned potentials quenched from the melt and DFT then relaxed. One cell's values scatter about the glass's. Springs kept the hot anions from pairing. So fast a quench leaves more disorder than a real glass has, and the composition may really crystallise or unmix. VASP then calculated the cells in r²SCAN+rVV10 at one k-point, without spin. A cell counts as relaxed if no force is over 0.15 eV/Å. A learned potential proposes how the ions follow a strain or a field, and directions in which it slides are pinned. That can leave one cell's modulus a fifth too high. The moduli are Voigt's averages, an upper bound. Neighbours are counted within 1.32 times the cation's usual distance to its three nearest anions, and their means are over the cations. The mean bond length averages each kind of bond's median. The formation energy is from the elements' crystals and molecules, whose runs had their own cutoff and k-meshes, with no correction. The electrons' responses are plain r²SCAN's. The spectrum is of independent electrons on a finer mesh, with the empty bands raised by HSE06's shift. Tauc's line is fitted where α is 30,000 to 200,000 per cm, and no gap is given where it ends well below the cells' lowest transitions. The index is at 633 nm, from ε∞ in a finite field, with that spectrum's dispersion.", "check_against_measurements": {"summary": "Against measurements on dense films and bulk glasses of oxides and oxynitrides, this method's mean error, and its root-mean-square error in a change, were: density 1% low and 5% (45 cases); Young's modulus 18% low and 21% (29 cases); index 1% high and 3% (34 cases); dielectric constant κ 3% low and 37% (76 cases); Tauc gap 13% low and 23% (31 cases, and 1 with no value). Over amorphous materials of all sorts, they were 1% high and 2% for 50 bond lengths, and 1% high and 13% for 53 coordination numbers. No formation energy or thermal conductivity was compared.", "properties": {"density": {"bar": "met", "least_change_taken_as_resolved": "12%"}, "Young's modulus": {"bar": "missed, with an error in a change of 21% (23% among films), against a bar of 11% and 64% for predicting no change", "least_change_taken_as_resolved": "26%"}, "refractive index": {"bar": "missed, with an error in a change of 4.1% among films, against a bar of 3.5% and 19% for predicting no change", "least_change_taken_as_resolved": "7%"}, "dielectric constant κ": {"bar": "missed, with an error in a change of 37% (45% among films), against a bar of 15% and 90% for predicting no change", "least_change_taken_as_resolved": "57%"}, "Tauc gap": {"bar": "missed, with an error in a change of 23%, against a bar of 9% and 39% for predicting no change", "least_change_taken_as_resolved": "26%"}, "mean bond length": {"bar": "missed, with an error in a change of 2.7% among films, against a bar of 2% and 22% for predicting no change", "least_change_taken_as_resolved": "4%"}, "mean coordination number": {"bar": "missed, with an error in a change of 13% (15% among films), against a bar of 10% and 69% for predicting no change", "least_change_taken_as_resolved": "17%"}}}, "atoms_in_the_cell": {"Al": 10, "Mg": 6, "O": 63, "Si": 21}, "density_g_per_cm3": 2.56, "youngs_modulus_gpa": 83.45, "mean_coordination": 4.135, "mean_bond_length_angstrom": 1.733, "formation_energy_ev_per_atom": -3.02, "bulk_modulus_gpa": 65.043, "shear_modulus_gpa": 32.441, "failures": [], "structure_from_the_learned_potential": {"cubic_cell_side_angstrom": 10.95, "positions_angstrom": {"Al": [[4.035, 1.323, 8.346], [7.397, 8.449, 10.632], [0.973, 7.191, 1.456], [8.396, 3.719, 2.178], [4.082, 1.097, 2.292], [10.209, 7.014, 9.874], [6.13, 9.554, 1.934], [4.545, 8.544, 4.123], [3.367, 4.348, 6.025], [9.647, 1.22, 0.79]], "Mg": [[9.361, 3.718, 9.924], [2.064, 1.459, 0.262], [5.985, 3.865, 6.997], [5.019, 9.074, 9.438], [3.477, 9.619, 7.174], [2.506, 10.929, 4.926]], "O": [[2.674, 4.837, 4.546], [2.17, 6.176, 6.952], [3.75, 9.495, 5.262], [2.243, 4.414, 0.487], [6.88, 2.804, 2.228], [2.503, 1.951, 9.292], [1.987, 6.54, 2.654], [1.499, 8.556, 6.931], [8.481, 8.003, 6.641], [6.868, 8.65, 8.808], [6.788, 6.827, 10.654], [8.661, 10.247, 8.091], [9.777, 0.377, 10.262], [8.783, 2.817, 8.418], [10.199, 7.373, 1.641], [6.646, 9.818, 6.403], [10.787, 6.982, 5.69], [0.881, 4.115, 9.286], [7.828, 8.683, 1.635], [2.47, 3.382, 7.148], [9.294, 8.616, 10.083], [4.115, 10.617, 8.81], [9.11, 3.747, 3.73], [3.005, 5.827, 9.364], [4.733, 3.268, 5.517], [7.911, 5.229, 1.491], [8.376, 10.643, 4.51], [6.193, 9.355, 3.823], [0.392, 0.956, 1.474], [1.761, 10.185, 3.115], [10.847, 0.697, 4.108], [9.047, 8.042, 3.984], [4.079, 4.978, 2.306], [1.836, 0.042, 6.73], [0.767, 6.397, 10.763], [4.782, 4.006, 10.875], [4.282, 6.87, 4.076], [7.444, 3.598, 5.907], [1.817, 8.663, 0.965], [4.175, 9.077, 2.42], [10.009, 3.907, 6.231], [10.44, 9.981, 6.019], [4.49, 5.309, 7.143], [6.306, 1.763, 10.839], [3.13, 0.056, 1.161], [3.42, 2.471, 1.478], [4.176, 1.037, 6.606], [0.237, 2.106, 7.819], [5.94, 9.344, 0.203], [6.13, 0.95, 4.85], [5.704, 0.427, 2.052], [8.181, 0.583, 1.481], [3.717, 1.263, 4.002], [9.117, 5.691, 10.146], [7.142, 4.194, 10.052], [9.4, 2.955, 0.804], [10.914, 6.91, 8.313], [5.303, 2.679, 8.629], [10.142, 9.793, 2.376], [8.476, 5.842, 5.194], [0.226, 9.923, 8.647], [4.048, 7.882, 8.113], [9.307, 1.408, 6.193]], "Si": [[0.29, 10.875, 2.74], [5.895, 3.135, 10.087], [9.202, 7.232, 5.384], [9.716, 0.247, 5.221], [9.713, 10.087, 9.302], [7.644, 5.54, 10.914], [4.744, 1.685, 5.26], [1.532, 2.889, 8.313], [9.741, 2.615, 7.189], [0.807, 7.074, 6.969], [7.653, 9.118, 7.482], [3.529, 6.388, 7.907], [2.739, 9.589, 1.84], [6.848, 1.456, 1.407], [3.7, 4.026, 1.103], [6.826, 10.451, 4.92], [1.745, 5.223, 10.139], [9.253, 8.413, 2.43], [8.72, 4.226, 5.222], [3.22, 5.836, 3.43], [0.698, 9.964, 7.101]]}}, "structure_relaxed_by_dft": {"cubic_cell_side_angstrom": 10.93, "positions_angstrom": {"Al": [[4.032, 1.325, 8.333], [7.373, 8.438, 10.605], [0.971, 7.175, 1.445], [8.379, 3.722, 2.184], [4.08, 1.087, 2.287], [10.195, 7.006, 9.855], [6.103, 9.524, 1.924], [4.538, 8.525, 4.122], [3.353, 4.347, 6.014], [9.641, 1.234, 0.788]], "Mg": [[9.344, 3.727, 9.913], [2.075, 1.456, 0.266], [5.958, 3.866, 6.995], [4.999, 9.057, 9.422], [3.483, 9.615, 7.161], [2.495, 10.91, 4.913]], "O": [[2.652, 4.816, 4.533], [2.172, 6.157, 6.932], [3.741, 9.488, 5.25], [2.24, 4.402, 0.49], [6.865, 2.801, 2.227], [2.502, 1.945, 9.281], [1.99, 6.549, 2.652], [1.503, 8.539, 6.915], [8.466, 7.99, 6.629], [6.851, 8.631, 8.788], [6.761, 6.816, 10.632], [8.64, 10.242, 8.079], [9.773, 0.389, 10.243], [8.76, 2.798, 8.423], [10.176, 7.355, 1.627], [6.63, 9.808, 6.388], [10.767, 6.967, 5.669], [0.874, 4.104, 9.266], [7.803, 8.669, 1.627], [2.472, 3.374, 7.141], [9.271, 8.604, 10.061], [4.103, 10.599, 8.799], [9.091, 3.72, 3.737], [2.999, 5.818, 9.35], [4.723, 3.272, 5.502], [7.891, 5.234, 1.506], [8.365, 10.623, 4.492], [6.178, 9.34, 3.813], [0.403, 0.958, 1.466], [1.764, 10.152, 3.098], [10.834, 0.694, 4.094], [9.023, 8.031, 3.972], [4.08, 4.98, 2.303], [1.839, 0.052, 6.72], [0.762, 6.383, 10.741], [4.779, 4.0, 10.854], [4.27, 6.851, 4.1], [7.432, 3.58, 5.926], [1.816, 8.64, 0.933], [4.174, 9.043, 2.408], [9.988, 3.907, 6.239], [10.421, 9.956, 6.007], [4.486, 5.296, 7.138], [6.294, 1.751, 10.823], [3.133, 0.051, 1.152], [3.43, 2.463, 1.477], [4.185, 1.036, 6.599], [0.232, 2.09, 7.808], [5.921, 9.336, 0.193], [6.129, 0.962, 4.83], [5.699, 0.416, 2.052], [8.184, 0.589, 1.487], [3.711, 1.256, 3.994], [9.1, 5.689, 10.135], [7.139, 4.184, 10.045], [9.382, 2.965, 0.812], [10.893, 6.893, 8.294], [5.295, 2.674, 8.613], [10.124, 9.774, 2.358], [8.45, 5.828, 5.181], [0.227, 9.896, 8.633], [4.043, 7.876, 8.091], [9.29, 1.405, 6.179]], "Si": [[0.296, 10.851, 2.728], [5.892, 3.128, 10.071], [9.18, 7.218, 5.369], [9.702, 0.245, 5.207], [9.696, 10.075, 9.288], [7.628, 5.537, 10.907], [4.739, 1.687, 5.249], [1.528, 2.874, 8.3], [9.713, 2.605, 7.186], [0.806, 7.059, 6.95], [7.637, 9.109, 7.467], [3.523, 6.379, 7.895], [2.74, 9.559, 1.82], [6.841, 1.447, 1.412], [3.699, 4.02, 1.106], [6.814, 10.438, 4.902], [1.738, 5.21, 10.123], [9.229, 8.398, 2.416], [8.7, 4.213, 5.223], [3.211, 5.826, 3.432], [0.702, 9.948, 7.088]]}}, "run_times": ["melt and quench on the learned potential PET-MAD-S 1.6 (with VASP's single points, to correct its pressure), 6 runs (100 atoms): 4,120 to 6,064 s each on 4 vCPUs (AMD EPYC, Intel Xeon).", "r²SCAN+rVV10 relaxation in VASP, 6 runs (100 atoms): 224 to 650 s each on 16 vCPUs (AMD EPYC, Intel Xeon).", "r²SCAN response to a field in VASP, 4 runs (100 atoms): 531 to 1,105 s each on 16 vCPUs (AMD EPYC, Intel Xeon).", "r²SCAN+rVV10 force constants in VASP, 4 runs (100 atoms): 425 to 692 s each on 16 vCPUs (AMD EPYC, Intel Xeon).", "r²SCAN+rVV10 elastic constants in VASP, 6 runs (100 atoms): 606 to 1,158 s each on 16 vCPUs (AMD EPYC, Intel Xeon).", "HSE06 levels in VASP, 4 runs (100 atoms): 98 to 151 s each on 16 vCPUs (AMD EPYC, Intel Xeon).", "r²SCAN optical spectrum in VASP, 4 runs (100 atoms): 344 to 445 s each on 16 vCPUs (AMD EPYC, Intel Xeon)."]}